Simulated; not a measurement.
{"formula": "C3H4CuN3S", "space_group": "P2_1/c", "property": "lattice thermal conductivity", "of": {"temperature_K": 600}, "method": {"name": "the phonons' Boltzmann equation with three-phonon, four-phonon and isotope scattering, and wave-like tunnelling between branches, on forces from r²SCAN+rVV10", "program": "The DFT code, phono3py 4.13 and FourPhonon 1.3, with our own scripts for the force constants", "known_error": "In our tests near 300 K, some in PBEsol, crystals that were too anharmonic for this method or had imaginary modes came out at 0.3 to 4 times the measured value."}, "notes": ["Wavevectors q are in the reciprocal axes of the conventional cell.", "The remaining notes are on the crystal's structure and ground state.", "r²SCAN+rVV10 puts Cu's and Ag's filled d levels too high, so such a compound's gap is typically 0.6 to 1.1 eV too narrow, and can close."], "caution": "Some of these results are doubtful; see the notes after them.", "values": {"conductivity_W_per_m_K": null}, "structure": {"cell": {"a": 8.563, "b": 5.004, "c": 12.03, "beta": 114.37}, "sites": [["Cu", "4e", 0.0071, -0.0006, 0.342], ["C", "4e", 0.1982, 0.0067, 0.1518], ["C", "4e", 0.2586, 0.1059, 0.9976], ["C", "4e", 0.4225, 0.7205, 0.1227], ["N", "4e", 0.1089, 0.2234, 0.0971], ["N", "4e", 0.1465, 0.218, 0.4983], ["N", "4e", 0.2966, 0.5678, 0.5912], ["H", "4e", 0.311, 0.0941, 0.9302], ["H", "4e", 0.3858, 0.5639, 0.1697], ["H", "4e", 0.424, 0.6402, 0.039], ["H", "4e", 0.4506, 0.2037, 0.8182], ["S", "4e", 0.1903, 0.6735, 0.772]], "relaxed_in": "r²SCAN+rVV10", "starting_structure": "a measured one from the Crystallography Open Database"}, "ground_state": {"method": "r²SCAN+rVV10", "program": "dft", "energy_above_hull_meV_per_atom": 212, "magnetic_order": "none"}, "notes_on_the_results": {"notes": ["The conductivity isn't settled, since the calculation gives its phonons a mean width of 33.7% of their frequencies, counting none as over 100%, which is too wide for the method, whose limit is 8%. That width may be the method's error, since the crystal has stiff bonds, with phonons up to 3258 cm⁻¹, and where such bonds swing, as in a molecular ion, this method can overstate four-phonon scattering. Without four-phonon scattering, whose calculated rates are unsure once they are so high, the mean width would be 4.0%. The fitted force constants give no imaginary phonon.", "Much of the heat would pass by tunnelling between modes, which this method overestimates in a crystal of weakly bound layers, chains or molecules. The solution itself came to 1.61 W/(m K), as a mean over directions. That and the figures below may be far off, and count as no values. In our tests, crystals that were too anharmonic mostly came out at 0.4 to 0.9 times their measured conductivities, but CuI at 4 times. The force constants were fitted to the forces in 70 randomly displaced supercells, with Born charges found by perturbation theory with r²SCAN.", "By direction, the solution came to 1.63 W/(m K) along a, 1.40 along b and 2.10 along c, and its principal values are 1.25, 1.40 and 2.17. The lowest lies 16° from the normal to b and c. The lowest isn't settled, since much of it is tunnelling between modes, which this method overestimates across weakly bound layers or chains.", "The heat capacity is 2.84 MJ/(m³ K). In displacements as large as classical thermal motion's, the cubic forces are 17% of the harmonic ones. The strongest bonds set that figure, which says little of a loosely held atom. Over all the modes, most of which carry little heat, the phonons' widths are on average 33.7% of their frequencies, and would be 4.0% without four-phonon scattering. Four-phonon collisions make 59% of the scattering of those that carry the heat.", "Half of the heat is carried by phonons below 43 cm⁻¹, and nine tenths below 91, in a spectrum that reaches 3258 and whose widest gap runs from 1546 to 3032. Half is carried by free paths of over 2.1 nm, in modes that hold 0.77% of the heat capacity. Half is carried by phonons that are faster than 1.9 km/s, and half by those that live longer than 1.1 ps. These medians follow whichever modes still carry the heat, so more scattering can raise them.", "By frequency, in steps of 20 cm⁻¹ from zero, the shares of the heat are 6, 41, 25, 14, 5, 2 and 2%, with 5% above 140. By branch, counted from the lowest at each wavevector, the first 6 carry 27, 16, 25, 6, 5 and 3%, and the other 138 together 18%.", "These are the 8 modes with the largest shares of the heat on this mesh of 105 wavevectors, each with its number of equivalent wavevectors, its frequency, speed and lifetime, and their joint share: branch 3 at q = (1/5, 0, 0), ×2, 28 cm⁻¹, 3.2 km/s, 5.2 ps, 8.7%; branch 3 at q = (0, 1/7, 0), ×2, 36 cm⁻¹, 3.4 km/s, 1.9 ps, 4.7%; branch 1 at q = (1/5, 0, −1/3), ×2, 20 cm⁻¹, 1.9 km/s, 5.6 ps, 4.1%; branch 2 at q = (1/5, 1/7, 0), ×4, 31 cm⁻¹, 2.8 km/s, 1.5 ps, 4.1%; branch 3 at q = (0, 0, 1/3), ×2, 43 cm⁻¹, 4.0 km/s, 1.1 ps, 3.6%; branch 1 at q = (2/5, 1/7, −1/3), ×4, 33 cm⁻¹, 2.0 km/s, 2.1 ps, 2.2%; branch 2 at q = (1/5, 1/7, −1/3), ×4, 36 cm⁻¹, 2.5 km/s, 1.1 ps, 2.2%; branch 1 at q = (0, 0, 1/3), ×2, 23 cm⁻¹, 2.0 km/s, 2.5 ps, 2.2%. The modes nearest Γ also stand for the longer waves that the mesh misses, so their shares, and those of the lowest frequencies, depend on the mesh. The four-phonon rates are sampled at random, so the lifetime and share of a mode that is scattered mostly that way can be far off.", "It would be 27% higher without four-phonon scattering, the same with one isotope of each element, and the same by relaxation times, which treat every collision as resisting the flow. Tunnelling between modes gives 90% of it, or 1.4 W/(m K), which is left out of the shares of the heat above. In grains of 100 nm, whose walls scatter every phonon, it is 1.60 W/(m K), or 99% as much. That includes 1.4 W/(m K) of tunnelling, which was calculated again with the walls' scattering added to the modes' widths. Of the heat in those grains, tunnelling aside, half is carried below 43 cm⁻¹ and nine tenths below 94, and the lowest three branches carry 67%. Tunnelling isn't calculated again for the mean values without four-phonon scattering and with one isotope of each element, but is held at 1.4 W/(m K).", "By the fitted force constants, the lowest optical mode at Γ is 54 cm⁻¹, with 54% of its kinetic energy on Cu, 26% on S and 12% on C; and the lowest mode of the waves that double the cell, at q = (0, 0, 1/2), is 31 cm⁻¹, with 45% of its kinetic energy on Cu, 18% on N, 18% on S and 16% on C. Under 40 cm⁻¹ the fit can be off by tens of cm⁻¹, and can hide a weak instability. A mode can be low because its atoms are heavy, so these shares needn't show which atom is held most loosely.", "At 600 K its phonons are strongly damped. Heat then also shifts their frequencies, which is left out, and can change the value by a third or more. The widths and the four-phonon share may be too high, and the conductivity too low, since the crystal has stiff bonds, with phonons up to 3258 cm⁻¹, and where such bonds swing, as in a molecular ion, this method can overstate four-phonon scattering. Hydrogen's zero-point motion is large, and its effect on the force constants is left out. In our test, r²SCAN gave LiH 1.5 times its measured conductivity, and NaH 3 times a pressed pellet's.", "A separate calculation of its harmonic spectrum, by frozen waves, found no imaginary mode at its own wavevectors.", "The remaining notes are on the crystal's structure and ground state.", "Its volume ends 6% smaller than in the measured structure from which it began. The calculation leaves out thermal and zero-point expansion."]}, "run_times": {"this_property": ["Drawing of randomly displaced supercells: 10 s on 4 vCPUs (AMD EPYC).", "r²SCAN+rVV10 single point, 74 runs: from 9 s (144 atoms, 2 k-points) to 68 s (240 atoms, 6 k-points) on 16 vCPUs (Intel Xeon), summing to 31 min.", "r²SCAN DFPT permittivity and Born charges with their ground state (48 atoms, 36 k-points, further k-points of its own for the field's response): 44 s on 16 vCPUs (Intel Xeon).", "phono3py and FourPhonon, phonon Boltzmann transport with three-phonon scattering and randomly sampled four-phonon processes, after a fit of force constants to given forces (48 atoms, 105 three-phonon q-points): 27 min on 16 vCPUs (AMD EPYC).", "Together these used 16 vCPU-hours."]}}